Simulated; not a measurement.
{"formula": "PrNi2Bi2", "space_group": "P4/nmm", "property": "Bader charges", "method": {"name": "r²SCAN, with Bader's analysis of the density", "program": "our DFT code", "known_error": "In our tests on ten compounds of lanthanides with 4f in the core, our DFT code's charge on the lanthanide was 0.03 to 0.08 e higher than VASP's, and no other element's differed by more."}, "notes": ["Sites are numbered by element in the order of the structure's list, and are given only where an element's atoms differ by 0.05 e or more.", "A Bader charge is not an oxidation state: in a salt it's usually smaller, and in an alloy it also counts how the atoms share the space.", "Our own script averages the atoms' charges, and gives any maximum of the density on a bond between two like atoms of a non-metal or metalloid to those atoms.", "Electrons between the atoms, as in an electride, count as an atom's unless the density has a maximum there.", "The values leave out spin–orbit coupling.", "The remaining notes are on the crystal's structure and ground state.", "Pr is calculated as trivalent, with its 4f electrons held in the core, so their moment and levels are left out. Its PAW file is pslibrary's, regenerated with an added f projector that was set by agreement with VASP.", "The ground state's values with spin–orbit coupling are our DFT code's without it, plus the changes that VASP finds in r²SCAN, since our DFT code can't add it with our PAW files that hold 4f electrons in the core."], "caution": "The crystal's structure or ground state is in some doubt; see the notes after the results.", "structure": {"origin_choice": 2, "cell": {"a": 4.634, "c": 10.125}, "sites": [["Pr", "2c", 0.25, 0.25, 0.2317], ["Ni", "2a", 0.75, 0.25, 0], ["Ni", "2c", 0.25, 0.25, 0.6235], ["Bi", "2b", 0.75, 0.25, 0.5], ["Bi", "2c", 0.25, 0.25, 0.8755]], "relaxed_in": "r²SCAN", "starting_structure": "a calculated one from the Materials Project"}, "values": {"mean_charges_e": {"Pr": 1.53, "Ni": -0.41, "Bi": -0.36}, "charges_of_unlike_sites_e": {"Bi1": -0.23, "Bi2": -0.49}, "mean_basin_volumes_Å3": {"Pr": 22.5, "Ni": 16.2, "Bi": 26.9}}, "ground_state": {"method": "r²SCAN", "program": "our DFT code", "energy_above_hull_meV_per_atom": 117, "magnetic_order_without_4f_moments": "none"}, "notes_on_the_results": {"notes": ["The remaining notes are on the crystal's structure and ground state.", "Learned potentials relaxed some other structures of this formula and put them higher, and DFT didn't calculate them, so one may still be lower."]}, "run_times": {"this_property": ["Our DFT code, r²SCAN single point with Bader charges (10 atoms, 432 k-points): 34 s on 4 vCPUs (AMD EPYC)."]}}